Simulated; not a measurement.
{"step": "Ti(CH3)(Cp)* → Ti(Cp)* + CH3*", "abbreviations": {"Cp": "cyclopentadienyl, C5H5"}, "face": "TiSi(210)", "about": "Part of a network of reactions for the thermal atomic layer deposition of TiSi on itself. The slab was cut from the crystal at rev-vdW-DF2's lattice (a = 6.520, b = 3.632, c = 4.994 Å), and is 8.2 Å thick, with its lowest 56% of atoms held and Si outermost. In rev-vdW-DF2 it had the lowest surface energy of 38 endings of 9 low-index faces that aren't polar, each in its smallest cell, at chemical potentials midway between those of the film's equilibria with its two neighbouring solids. In rev-vdW-DF2's tests of this slab with Cl, CO and an adatom, a finer k-mesh than the energies' moved an energy of adsorption by up to 0.005 eV (0.3%), a wider cell (where the site was the same) by 0.006 eV (0.4%), and more held layers by 0.03 eV (1.6%), where the percentages are of those energies' mean size.", "method": "Plane-wave PAW DFT in our DFT code. rev-vdW-DF2 made the structures and vibrations, from starts that learned potentials proposed, and r²SCAN+rVV10, optB88-vdW and RPBE are single points on those structures. optB88-vdW is close kin to rev-vdW-DF2, so their agreement shows little, and RPBE has no dispersion, so it binds large fragments too weakly. A star marks what is adsorbed. Each fragment is alone in its cell on a clean face, where a film that grows is crowded and rough. Energies are electronic, with no zero-point energy unless they say so. The slab is Ti32Si32, with its lowest 36 atoms held, in a cell of 0.97 nm² by 25 Å, with a dipole correction. Its k-mesh is 2×2 shifted for structures and 3×3 shifted for energies, which are extrapolated from a Gaussian smearing of 0.2 eV. Each energy had a search for lower electronic states. rev-vdW-DF2's also tested for a magnet, and the other methods have spin only where it found one. Wavenumbers are with the slab held still, so by the reduced mass the stretch of a bond to one of its atoms is too low, by up to about half where that atom is much the lighter. Reactants and products are each at their lowest found, and apart, from runs that aren't among those timed here. Atoms count as bonded within 1.22 times the sum of their covalent radii plus 0.1 Å, and hollows of different stacking aren't told apart.", "search": "The learned potential PET-MAD began 18 scans and 40 guesses with the bonds half made, and refined the lowest, which it also tried at 24 other places. Another learned potential climbed from 32 copies of the lowest tops. DFT tried 4 of the lowest paths, and a lower one may exist. Moves between sites and conformers are taken to be faster than the step. One calculator jumped between all these structures, which is the likely cause of any warning on its trajectory's energy.", "known_errors": ["Against 15 barriers of small molecules on Ru, Rh, Ir and NiAl, derived from measurements (three are those of functionals that match molecular beams, one of them RPBE), the mean absolute error was 0.41 eV (46% of the mean size) in rev-vdW-DF2, 0.50 (55%) in r²SCAN+rVV10, 0.35 (39%) in optB88-vdW and 0.16 (18%) in RPBE. On average rev-vdW-DF2 put the 7 from the gas 0.56 eV (77%) too low, the 5 splittings on the surface 0.29 eV (31%) too low and the 3 recombinations 0.28 eV (22%) too high. In rev-vdW-DF2, 29 differences between them of over 0.2 eV (0.87 on average) were 58% off, and 86% had the right sign. So rev-vdW-DF2 missed our pass mark (0.2 eV and 25%, with differences under 50% off and 85% right in sign). RPBE met it. Trends between faces are barely tested. No measured case had a halogen, a precursor or a large ligand, or was on Mo or a silicide.", "In all 26 whole reactions that were checked against tabulated enthalpies (of metal halides, carbonyls and RuO₄), all four methods put the way from the gaseous precursor to the film too far uphill, by a mean 1.6 to 1.9 eV a molecule (47% to 57% of the mean size). Their spread doesn't show this error, and how it's shared among the steps is unknown.", "A random 162 steps were searched again on PET-MAD alone, about three times as hard and from another seed. In rev-vdW-DF2 its top was over 0.1 eV lower (about 14% of a typical barrier) in 24, and that much higher in 11. Only 10 of the lower ones were converged saddles that lead to the products, and those were at most 0.5 eV lower.", "As a test of the program alone, VASP made r²SCAN+rVV10 single points on the same structures for 1099 steps of smaller fragments without spin. Its barriers differed from our DFT code's by a mean 0.004 eV (0.6% of their mean size), and by at most 0.03."], "outcome": "The top is a saddle that was converged on DFT's forces, with a negative curvature along its mode. DFT relaxations from its two sides gave the structures before and after it. Those could stop at 0.05 eV/Å, so either may be a shelf and no true minimum.", "top_above_the_reactants_eV": {"r²SCAN+rVV10": 1.16, "optB88-vdW": 1.18, "RPBE": 1.07}, "reaction_energy_eV": {"rev-vdW-DF2": 0.66, "r²SCAN+rVV10": 0.57, "optB88-vdW": 0.7, "RPBE": 0.64, "range": "0.13 eV, 20% of their mean size (0.13 eV without RPBE)", "signs": "agree"}, "rates": {"about": "By transition-state theory, at kT/h over the highest in free energy of the top and the two sides, with no tunnelling, diffusion or count of equivalent paths. Where two fragments meet, a constant is per site, and is to be multiplied by both coverages. The adsorbate's atoms vibrate harmonically on a rigid slab, with imaginary modes and those under 50 cm⁻¹ raised to that, which understates the entropy of what is loosely bound.", "°C": [200, 300, 400], "forward": {"rev-vdW-DF2_zero_point_change_to_the_top_eV": -0.05, "rev-vdW-DF2_prefactor_over_the_top_at_300_°C_per_s": "4.3e+13", "log10_rate_constant_per_s": {"rev-vdW-DF2": [0.7, 3.0, 4.6], "r²SCAN+rVV10": [1.7, 3.9, 5.4], "optB88-vdW": [1.4, 3.6, 5.2], "RPBE": [2.6, 4.6, 6.0], "range": [1.9, 1.6, 1.4], "range_without_RPBE": [1.0, 0.9, 0.8]}}, "backward": {"rev-vdW-DF2_zero_point_change_to_the_top_eV": -0.05, "rev-vdW-DF2_prefactor_over_the_top_at_300_°C_per_s": "3.9e+13", "log10_rate_constant_per_s": {"rev-vdW-DF2": [7.7, 8.8, 9.6], "r²SCAN+rVV10": [7.8, 8.9, 9.6], "optB88-vdW": [8.9, 9.8, 10.4], "RPBE": [9.4, 10.2, 10.8], "range": [1.7, 1.4, 1.2], "range_without_RPBE": [1.2, 1.0, 0.8]}}}, "in_rev-vdW-DF2": {"apart": {"Ti(CH3)(Cp)*": "Ti to 2 Si and 3 Ti; C to 1 Ti (×2); H to 1 Ti", "Ti(Cp)*": "Ti to 2 Si and 3 Ti", "CH3*": "C to 1 Si and 2 Ti; H to 1 Ti"}, "along_the_path": {"before": {"eV_against_the_top_on_the_structures_mesh": -1.25, "parting_Ti1–C2_Å": 2.22, "bonded": "Ti to 2 Si and 3 Ti; C to 1 Ti (×2); H to 1 Ti"}, "top": {"eV_against_the_top_on_the_structures_mesh": 0.0, "parting_Ti1–C2_Å": 3.66, "bonded": "Ti to 2 Si and 2 Ti; C to 1 Ti"}, "after": {"eV_against_the_top_on_the_structures_mesh": -0.12, "parting_Ti1–C2_Å": 4.46, "bonded": "Ti to 3 Si and 2 Ti; C to 1 Ti"}}, "at_the_top": {"bonds_to_the_slab_Å": {"Ti1–Si(s)": [2.5, 2.65], "Ti1–Ti(s)": [2.86, 2.89], "C2–Ti(s)": [2.17]}, "own_bonds_Å": {"Ti1–C6": 2.38, "Ti1–C8": 2.39, "C6–C8": 1.42, "Ti1–C10": 2.35, "C8–C10": 1.41, "Ti1–C12": 2.29, "C10–C12": 1.44, "Ti1–C14": 2.35, "C6–C14": 1.42, "C12–C14": 1.43}, "bader_charge_e": 0.08, "bader_charges_e": {"Ti1": 1.17, "C2": -0.45, "C6": -0.15, "C8": -0.14, "C10": -0.15, "C12": -0.26, "C14": -0.15}, "work_function_eV": {"clean": 4.59, "with_it": 4.07}, "d_band_centre_of_the_bonded_atoms_when_clean_eV": 1.03, "moment_of_the_cell_μB": 1.03, "largest_move_of_a_slab_atom_Å": 0.32, "wavenumbers_cm-1": "84i 62 66 70 86 112 131 160 183 298 312 359 367 395 520 586 590 772 780 808 817 825 878 881 969 994 1040 1053 1074 1105 1230 1324 1352 1366 1370 1405 1413 2904 2950 2970 3002 3126 3131 3143 3149", "structure_Å": "Ti1 0.00 0.00 1.46; C2 -0.42 3.59 2.05; H3 -1.33 3.18 2.51; H4 -0.40 4.68 2.21; H5 0.46 3.18 2.58; C6 -0.04 -0.65 3.76; H7 -0.98 -0.80 4.29; C8 0.69 0.57 3.68; H9 0.38 1.52 4.12; C10 1.84 0.35 2.88; H11 2.60 1.09 2.63; C12 1.81 -1.01 2.43; H13 2.65 -1.54 1.95; C14 0.66 -1.63 3.02; H15 0.37 -2.67 2.90; Si(s) 0.35 0.79 -0.88; Ti(s) -1.16 -1.31 -0.84; Ti(s) 1.97 -1.08 -0.32; Si(s) -1.88 1.20 0.03; Ti(s) -0.28 3.32 -0.10"}}, "run_times": ["a search for a fragment's poses with the learned potential PET-MAD (79 atoms): 1,068 s on 16 vCPUs (Intel Xeon).", "a search for a step's saddles with the learned potential PET-MAD (79 atoms): 2,179 s on 16 vCPUs (Intel Xeon).", "rev-vdW-DF2 search for a saddle and its ends in our DFT code, with the learned potential PET-MAD choosing the steps, 2 runs (79 atoms): 829 to 1,563 s each on 16 vCPUs (AMD EPYC).", "rev-vdW-DF2 relaxation of a slab in our DFT code (64 atoms): 52 s on 16 vCPUs (Intel Xeon).", "rev-vdW-DF2 single point on a slab in our DFT code, with a search for lower electronic states, 3 runs (64 to 79 atoms): 60 to 558 s each on 16 vCPUs (AMD EPYC, Intel Xeon).", "r²SCAN+rVV10 single point on a slab in our DFT code, with a search for lower electronic states, 2 runs (64 to 79 atoms): 225 to 346 s each on 16 vCPUs (AMD EPYC, Intel Xeon).", "optB88-vdW single point on a slab in our DFT code, with a search for lower electronic states, 2 runs (64 to 79 atoms): 72 to 156 s each on 16 vCPUs (AMD EPYC, Intel Xeon).", "RPBE single point on a slab in our DFT code, with a search for lower electronic states, 2 runs (64 to 79 atoms): 32 to 389 s each on 16 vCPUs (Intel Xeon).", "searches for saddles and their ends with a learned potential, and not DFT (79 atoms): 21 s on one shared H100.", "rev-vdW-DF2 force constants of an adsorbate by finite differences in our DFT code, 3 runs (79 atoms): 431 to 643 s each on 16 vCPUs (AMD EPYC)."]}